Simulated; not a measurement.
{"formula": "CaLa2YFe", "space_group": "P4/mmm", "property": "relaxed structure and formation energy", "method": {"name": "r²SCAN", "program": "dft", "known_error": "On magnetic metals in our tests, it missed measured formation enthalpies by 0.08 eV per atom and volumes by 2% on average. Its competing phases and elements may have used any of our builds. Put on one zero, their energies agreed within 0.13 meV per atom in nine of ten, but about one magnetic run in fifty ended in another state."}, "notes": ["A learned potential took the relaxation's first steps, and DFT finished it. No distortion of lower symmetry was looked for, except any that an order of spins or orbitals brings, so the crystal may be unstable against one.", "The hull is built from a list of measured and predicted phases of these elements, in the same method. Most of those were relaxed by a learned potential and then loosely by DFT, which in a few left the potential's cell as it was.", "In our tests the cohesive energies of 22 transition metals missed by 0.4 eV per atom on average, and a compound carries its elements' errors in proportion.", "The states at the Fermi level are averaged over about 0.1 eV.", "Our list of phases has no other structure of this formula, so none was compared.", "r²SCAN puts the magnetic metals Cr, Fe and Co too low in energy beside many of their compounds, so one that has been made can seem unstable, most of all where that element is among its competing phases. In our tests, the formation energies of CoSb, Co₂P, Zr₂Co, HfCo₂, FeGe, FeSi and Cr₃Si lay about 0.1 to 0.2 eV per atom above measured ones, but those of Pt's alloys with Cr or Fe (CrPt₃, FePt, FePt₃ and Fe₃Pt) lay about as far below.", "r²SCAN can give a metal moments that are too large, or that the real one lacks, and can choose the wrong order."], "structure": {"cell": {"a": 5.443, "c": 5.681}, "sites": [["Ca", "1a", 0, 0, 0], ["La", "2e", 0, 0.5, 0.5], ["Y", "1c", 0.5, 0.5, 0], ["Fe", "1d", 0.5, 0.5, 0.5]], "relaxed_in": "r²SCAN", "before_relaxation": {"source": "a calculated one from the Alexandria database", "space_group": "P4/mmm", "cell": {"a": 5.378, "c": 5.603}, "sites": [["Ca", "1a", 0, 0, 0], ["La", "2e", 0, 0.5, 0.5], ["Y", "1c", 0.5, 0.5, 0], ["Fe", "1d", 0.5, 0.5, 0.5]]}}, "values": {"formation_energy_eV_per_atom": 0.165, "energy_above_hull_meV_per_atom": 169, "cohesive_energy_eV_per_atom": 3.58, "band_gap_eV": 0.0, "states_at_fermi_level_per_eV_per_atom": 0.87, "unenhanced_sommerfeld_coefficient_mJ_per_K2_per_mol_of_atoms": 2.06, "density_g_per_cm3": 4.56, "volume_Å3_per_atom": 33.66, "magnetic_order": "antiferromagnetic", "kind_of_order_is_decided_in_this_method": true, "net_moment_μB_per_formula_unit": 0.0, "dimensions_of_bonding": 3, "is_polar": false, "nearest_neighbours_Å": {"La–Fe": 2.72, "Y–Fe": 2.84, "Ca–Y": 3.85}, "neighbours": {"Ca": "4 Y at 3.85 Å and 8 La at 3.93 Å [cuboctahedron]", "La": "2 Fe at 2.72 Å (180° apart), 4 La at 3.85 Å, 4 Ca at 3.93 Å and 4 Y at 3.93 Å", "Y": "2 Fe at 2.84 Å (180° apart) and 4 Ca at 3.85 Å", "Fe": "4 La at 2.72 Å and 2 Y at 2.84 Å"}, "lowest_mixture_of_other_formulas": [{"formula": "La", "share_of_atoms": 0.4}, {"formula": "Y6Fe23", "space_group": "Fm-3m", "share_of_atoms": 0.252, "formation_energy_eV_per_atom": -0.017, "structure_is_from": "the Materials Project"}, {"formula": "Ca", "share_of_atoms": 0.2}, {"formula": "Y", "share_of_atoms": 0.148}], "energy_above_that_mixture_meV_per_atom": 169}, "notes_on_the_results": {"notes": ["The formation energy is relative to fcc Ca, double hcp La, hcp Y (ferromagnetic in r²SCAN, unlike the real metal; the moments lower that metal by about 40 meV per Y atom) and ferromagnetic bcc Fe."]}, "run_times": {"relaxation_and_ground_state": ["The learned potential PET-OMat, first guess at the structure, which DFT may not use (5 atoms): 8 s on 4 vCPUs (Intel Xeon).", "r²SCAN single point, 18 runs: from 11 s (5 atoms, 192 k-points, light settings) to 54 s (10 atoms, 128 k-points, spin-polarised, light settings) on 4 vCPUs (Intel Xeon), summing to 8.7 min.", "r²SCAN single point (10 atoms, 300 k-points, spin-polarised): 20 s on 16 vCPUs (Intel Xeon).", "r²SCAN relaxation, 2 runs (spin-polarised, 5 steps): 18 s (5 atoms, 250 k-points) and 37 s (10 atoms, 175 k-points) on 16 vCPUs (Intel Xeon).", "r²SCAN single point with band energies (10 atoms, 300 k-points, bands at 74 k-points, spin-polarised): 40 s on 16 vCPUs (Intel Xeon).", "Together these used 66 vCPU-minutes."]}}